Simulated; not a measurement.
{"formula": "ScUS3", "space_group": "Cmcm", "property": "effective masses", "method": {"name": "r²SCAN without spin–orbit coupling or phonons, as the bare bands' conductivity masses, averaged over each edge's carriers at 300 K", "program": "The DFT code and BoltzTraP2 26.3.1", "known_error": "We have no test on magnets or on f bands, whose masses depend strongly on the functional."}, "notes": ["A carrier's mass is the harmonic mean over directions.", "The distance to the next band is the least at one k-point, among the states within 0.1 eV of the edge.", "The moments are held in their order, which a real crystal may have lost at 300 K. Another order, even of nearly the same energy, can halve or double a heavy mass.", "In reality an actinide's 5f bands are much changed by spin–orbit coupling and by correlation, which are left out, so the figures for any edge that is made of them are only a rough guide.", "The remaining notes are on the crystal's structure and ground state.", "A partly filled 5f shell has several states in r²SCAN, and a calculation can end in one that is up to 0.1 eV per atom above the lowest, with another gap and another ranking of the magnetic orders.", "The ground state's moments on uranium are the spins alone, without the orbital moments that spin–orbit coupling brings. The real moments on uranium, and their order, may be quite different, or they may vanish.", "r²SCAN puts the filled 5f levels of uranium too high and the empty ones too low, so the real gap may be much wider than r²SCAN's.", "The ground state's two gaps alone don't show whether spin–orbit coupling has inverted the bands.", "r²SCAN can choose the wrong magnetic order, or give one to a crystal that really has none."], "structure": {"cell": {"a": 3.76, "b": 12.221, "c": 9.224}, "sites": [["Sc", "4a", 0, 0, 0], ["U", "4c", 0, 0.2526, 0.25], ["S", "4c", 0, 0.9192, 0.25], ["S", "8f", 0, 0.3596, 0.5605]], "relaxed_in": "r²SCAN", "starting_structure": "a calculated one from the Materials Project"}, "values": {"electron_mass_mₑ": 2.3, "electron_masses_by_direction_mₑ": {"along a": 0.91, "along c": 6.3, "along b": 15}, "electron_density_of_states_mass_mₑ": 6.8, "effective_density_of_conduction_states_at_300_K_per_cm3": 4.4e+20, "distance_to_the_next_conduction_band_of_its_spin_eV": 0.0, "hole_mass_mₑ": 1.3, "hole_masses_by_direction_mₑ": {"along b": 0.86, "along a": 1.4, "along c": 2.0}, "hole_density_of_states_mass_mₑ": 1.8, "effective_density_of_valence_states_at_300_K_per_cm3": 6e+19, "distance_to_the_next_valence_band_of_its_spin_eV": 0.11}, "ground_state": {"method": "r²SCAN", "program": "dft", "energy_above_hull_meV_per_atom": 0, "magnetic_order": "antiferromagnetic"}, "notes_on_the_results": {"notes": ["The magnetic cell is twice as large as the crystal's primitive cell. That folds the bands, so the next band can be the same one, brought from another wavevector."]}, "run_times": {"this_property": ["r²SCAN single point with band energies, 7 runs (20 atoms, 216 k-points, spin-polarised): from 41 s (bands at 2 k-points) to 2.5 min (bands at 320 k-points) on 16 vCPUs (AMD EPYC), summing to 10 min.", "BoltzTraP2, band interpolation and Boltzmann transport (20 atoms, 20 bands, 595 irreducible k-points): 17 s on 4 vCPUs (Intel Xeon).", "Together these used 2.8 vCPU-hours."]}}